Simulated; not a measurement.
{"series": "Responses to fields and strains: Hf0.5Zr0.5O2 with 2 X on cation sites and 1 anion vacancy, in a cell of 32 formula units, as a (001) film at +2% strain", "what_changes": "the element X", "about": "These values are gathered from the members' own records, and the series may have further members that aren't given here. A pair of members is compared in the methods that have both. The methods disagree on it if two put it in opposite orders, each by more than any stated margin, and it's otherwise too close to tell if one is within that margin. Signs are counted likewise. A percentage is null where the mean size is within the margin. Agreement between methods doesn't show that they're right.", "quantities": [{"quantity": "the polar phase's static permittivity normal to the film", "methods_and_checks": ["DFT, for one domain at 0 K, from structures that the learned potential PET-MAD proposed. Each functional has its own relaxations. Against measurements, the static permittivity of stress-free cells in r²SCAN+rVV10 had errors of −31 to +145% (8 values) in HfO2 and its alloys and −11 to +27% (6 values) in ZrO2 and its alloys."], "members": [{"member": "Al", "r²SCAN+rVV10": 30.3, "PBEsol": 30.7, "LDA": 29.3}, {"member": "Y", "r²SCAN+rVV10": 26.4, "r²SCAN": 27.7, "PBEsol": 27.4, "LDA": 25.3}, {"member": "La", "r²SCAN+rVV10": 27.5, "r²SCAN": 29.2, "PBEsol": 28.6, "LDA": 26.3}, {"member": "Gd", "r²SCAN+rVV10": 26.8, "r²SCAN": 28.2, "PBEsol": 27.8, "LDA": 25.6}, {"member": "Ga", "r²SCAN+rVV10": 29.1, "r²SCAN": 30.7, "PBEsol": 29.9, "LDA": 28.3}, {"member": "Sc", "r²SCAN+rVV10": 25.9, "r²SCAN": 27.0, "PBEsol": 27.0, "LDA": 24.9}, {"member": "Er", "r²SCAN+rVV10": 26.3, "r²SCAN": 27.5, "PBEsol": 27.2, "LDA": 25.1}, {"member": "Lu", "r²SCAN+rVV10": 25.8, "r²SCAN": 27.0, "PBEsol": 26.8, "LDA": 24.7}], "agreement": {"margin": 0.3, "all methods": {"on_each_member's_sign": {"agree": 8, "disagree": 0}, "on_each_pair's_order": {"agree": 24, "disagree": 0, "too_close_to_tell": 4}}, "PBEsol against r²SCAN+rVV10": {"on_each_member's_sign": {"agree": 8, "disagree": 0}, "on_each_pair's_order": {"agree": 25, "disagree": 0, "too_close_to_tell": 3}, "mean_difference": 0.912, "mean_absolute_difference_as_percent_of_the_mean_size": 3.3, "mean_absolute_difference_in_changes_between_members_as_percent_of_their_mean_size": 13.0}, "LDA against r²SCAN+rVV10": {"on_each_member's_sign": {"agree": 8, "disagree": 0}, "on_each_pair's_order": {"agree": 24, "disagree": 0, "too_close_to_tell": 4}, "mean_difference": -1.07, "mean_absolute_difference_as_percent_of_the_mean_size": 3.9, "mean_absolute_difference_in_changes_between_members_as_percent_of_their_mean_size": 8.5}, "r²SCAN against r²SCAN+rVV10": {"on_each_member's_sign": {"agree": 7, "disagree": 0}, "on_each_pair's_order": {"agree": 19, "disagree": 0, "too_close_to_tell": 2}, "mean_difference": 1.36, "mean_absolute_difference_as_percent_of_the_mean_size": 5.1, "mean_absolute_difference_in_changes_between_members_as_percent_of_their_mean_size": 20.6}}}, {"quantity": "the polar phase's e33, in C/m²", "methods_and_checks": ["DFT, for one domain at 0 K, from structures that the learned potential PET-MAD proposed. Each functional has its own relaxations. Signs are for an axis along the polarisation, as counted from the fluorite structure. This quantity wasn't checked against measurements in HfO2 or ZrO2."], "members": [{"member": "Al", "r²SCAN+rVV10": -1.81, "PBEsol": -1.77, "LDA": -1.81}, {"member": "Y", "r²SCAN+rVV10": -1.99, "r²SCAN": -1.93, "PBEsol": -1.9, "LDA": -2.01}, {"member": "La", "r²SCAN+rVV10": -2.12, "r²SCAN": -2.15, "PBEsol": -2.05, "LDA": -2.13}, {"member": "Gd", "r²SCAN+rVV10": -2.07, "r²SCAN": -2.02, "PBEsol": -1.97, "LDA": -2.07}, {"member": "Ga", "r²SCAN+rVV10": -1.83, "r²SCAN": -1.92, "PBEsol": -1.8, "LDA": -1.86}, {"member": "Sc", "r²SCAN+rVV10": -1.93, "r²SCAN": -1.88, "PBEsol": -1.88, "LDA": -1.97}, {"member": "Er", "r²SCAN+rVV10": -1.97, "r²SCAN": -1.91, "PBEsol": -1.89, "LDA": -1.99}, {"member": "Lu", "r²SCAN+rVV10": -1.92, "r²SCAN": -1.86, "PBEsol": -1.85, "LDA": -1.95}], "agreement": {"margin": 0.015, "all methods": {"on_each_member's_sign": {"agree": 8, "disagree": 0}, "on_each_pair's_order": {"agree": 21, "disagree": 2, "too_close_to_tell": 5}}, "PBEsol against r²SCAN+rVV10": {"on_each_member's_sign": {"agree": 8, "disagree": 0}, "on_each_pair's_order": {"agree": 25, "disagree": 0, "too_close_to_tell": 3}, "mean_difference": 0.0663, "mean_absolute_difference_as_percent_of_the_mean_size": 3.4, "mean_absolute_difference_in_changes_between_members_as_percent_of_their_mean_size": 22.9}, "LDA against r²SCAN+rVV10": {"on_each_member's_sign": {"agree": 8, "disagree": 0}, "on_each_pair's_order": {"agree": 27, "disagree": 0, "too_close_to_tell": 1}, "mean_difference": -0.0187, "mean_absolute_difference_as_percent_of_the_mean_size": 1.0, "mean_absolute_difference_in_changes_between_members_as_percent_of_their_mean_size": 13.5}, "r²SCAN against r²SCAN+rVV10": {"on_each_member's_sign": {"agree": 7, "disagree": 0}, "on_each_pair's_order": {"agree": 16, "disagree": 2, "too_close_to_tell": 3}, "mean_difference": 0.0229, "mean_absolute_difference_as_percent_of_the_mean_size": 2.9, "mean_absolute_difference_in_changes_between_members_as_percent_of_their_mean_size": 52.0}}}, {"quantity": "the polar phase's d33 with its plane clamped, in pm/V", "methods_and_checks": ["DFT, for one domain at 0 K, from structures that the learned potential PET-MAD proposed. Each functional has its own relaxations. Signs are for an axis along the polarisation, as counted from the fluorite structure. This quantity wasn't checked against measurements in HfO2 or ZrO2."], "members": [{"member": "Al", "note": "Its own record lists a doubt. The polar phase's softest strain has a modulus of 26 GPa in r²SCAN+rVV10, 28 GPa in PBEsol and 43 GPa in LDA, so the constants d that involve it are uncertain.", "r²SCAN+rVV10": -5.04, "PBEsol": -5.12, "LDA": -5.05}, {"member": "Y", "r²SCAN+rVV10": -5.8, "r²SCAN": -5.63, "PBEsol": -5.76, "LDA": -5.88}, {"member": "La", "r²SCAN+rVV10": -6.57, "r²SCAN": -6.76, "PBEsol": -6.55, "LDA": -6.57}, {"member": "Gd", "r²SCAN+rVV10": -6.16, "r²SCAN": -6.03, "PBEsol": -6.06, "LDA": -6.19}, {"member": "Ga", "note": "Its own record lists a doubt. The polar phase's softest strain has a modulus of 43 GPa in r²SCAN+rVV10, 27 GPa in r²SCAN, 41 GPa in PBEsol and 53 GPa in LDA, so the constants d that involve it are uncertain.", "r²SCAN+rVV10": -5.11, "r²SCAN": -5.43, "PBEsol": -5.26, "LDA": -5.22}, {"member": "Sc", "r²SCAN+rVV10": -5.42, "r²SCAN": -5.28, "PBEsol": -5.52, "LDA": -5.59}, {"member": "Er", "r²SCAN+rVV10": -5.73, "r²SCAN": -5.55, "PBEsol": -5.71, "LDA": -5.83}, {"member": "Lu", "r²SCAN+rVV10": -5.49, "r²SCAN": -5.31, "PBEsol": -5.52, "LDA": -5.64}], "agreement": {"margin": 0.05, "all methods": {"on_each_member's_sign": {"agree": 8, "disagree": 0}, "on_each_pair's_order": {"agree": 24, "disagree": 2, "too_close_to_tell": 2}}, "PBEsol against r²SCAN+rVV10": {"on_each_member's_sign": {"agree": 8, "disagree": 0}, "on_each_pair's_order": {"agree": 26, "disagree": 0, "too_close_to_tell": 2}, "mean_difference": -0.0225, "mean_absolute_difference_as_percent_of_the_mean_size": 1.2, "mean_absolute_difference_in_changes_between_members_as_percent_of_their_mean_size": 16.1}, "LDA against r²SCAN+rVV10": {"on_each_member's_sign": {"agree": 8, "disagree": 0}, "on_each_pair's_order": {"agree": 26, "disagree": 0, "too_close_to_tell": 2}, "mean_difference": -0.0812, "mean_absolute_difference_as_percent_of_the_mean_size": 1.4, "mean_absolute_difference_in_changes_between_members_as_percent_of_their_mean_size": 12.4}, "r²SCAN against r²SCAN+rVV10": {"on_each_member's_sign": {"agree": 7, "disagree": 0}, "on_each_pair's_order": {"agree": 18, "disagree": 2, "too_close_to_tell": 1}, "mean_difference": 0.0414, "mean_absolute_difference_as_percent_of_the_mean_size": 3.3, "mean_absolute_difference_in_changes_between_members_as_percent_of_their_mean_size": 37.0}}}, {"quantity": "the monoclinic phase's static permittivity normal to the film, with its long axis (when stress-free) in the film's plane and its twofold axis in the film's plane", "methods_and_checks": ["DFT, for one domain at 0 K, from structures that the learned potential PET-MAD proposed. Each functional has its own relaxations. Against measurements, the static permittivity of stress-free cells in r²SCAN+rVV10 had errors of −31 to +145% (8 values) in HfO2 and its alloys and −11 to +27% (6 values) in ZrO2 and its alloys."], "members": [{"member": "Al", "r²SCAN+rVV10": 20.4, "r²SCAN": 20.7, "PBEsol": 21.3, "LDA": 20.3}, {"member": "Y", "r²SCAN+rVV10": 20.2, "r²SCAN": 20.6, "PBEsol": 21.3, "LDA": 20.2}, {"member": "La", "r²SCAN+rVV10": 23.0, "r²SCAN": 22.9, "PBEsol": 23.4, "LDA": 22.1}, {"member": "Gd", "r²SCAN+rVV10": 20.4, "r²SCAN": 20.9, "PBEsol": 21.5, "LDA": 20.4}, {"member": "Ga", "r²SCAN+rVV10": 20.6, "r²SCAN": 20.9, "PBEsol": 21.6, "LDA": 20.6}, {"member": "Sc", "r²SCAN+rVV10": 20.3, "r²SCAN": 20.7, "PBEsol": 21.4, "LDA": 20.3}, {"member": "Er", "r²SCAN+rVV10": 20.2, "r²SCAN": 20.6, "PBEsol": 21.2, "LDA": 20.2}, {"member": "Lu", "r²SCAN+rVV10": 20.3, "r²SCAN": 20.8, "PBEsol": 21.4, "LDA": 20.3}], "agreement": {"margin": 0.2, "all methods": {"on_each_member's_sign": {"agree": 8, "disagree": 0}, "on_each_pair's_order": {"agree": 9, "disagree": 0, "too_close_to_tell": 19}}, "r²SCAN against r²SCAN+rVV10": {"on_each_member's_sign": {"agree": 8, "disagree": 0}, "on_each_pair's_order": {"agree": 9, "disagree": 0, "too_close_to_tell": 19}, "mean_difference": 0.337, "mean_absolute_difference_as_percent_of_the_mean_size": 1.8, "mean_absolute_difference_in_changes_between_members_as_percent_of_their_mean_size": 25.0}, "PBEsol against r²SCAN+rVV10": {"on_each_member's_sign": {"agree": 8, "disagree": 0}, "on_each_pair's_order": {"agree": 9, "disagree": 0, "too_close_to_tell": 19}, "mean_difference": 0.962, "mean_absolute_difference_as_percent_of_the_mean_size": 4.7, "mean_absolute_difference_in_changes_between_members_as_percent_of_their_mean_size": 28.6}, "LDA against r²SCAN+rVV10": {"on_each_member's_sign": {"agree": 8, "disagree": 0}, "on_each_pair's_order": {"agree": 11, "disagree": 0, "too_close_to_tell": 17}, "mean_difference": -0.125, "mean_absolute_difference_as_percent_of_the_mean_size": 0.6, "mean_absolute_difference_in_changes_between_members_as_percent_of_their_mean_size": 30.9}}}, {"quantity": "the tetragonal phase's static permittivity normal to the film, with its fourfold axis in the film's plane", "methods_and_checks": ["DFT, for one domain at 0 K, from structures that the learned potential PET-MAD proposed. Each functional has its own relaxations. Against measurements, the static permittivity of stress-free cells in r²SCAN+rVV10 had errors of −31 to +145% (8 values) in HfO2 and its alloys and −11 to +27% (6 values) in ZrO2 and its alloys."], "members": [{"member": "Y", "note": "In every method the tetragonal cell has distorted with the cell's own period, and only 0% of the Hf and Zr that could have eight bonds keep them. That can halve its permittivity.", "r²SCAN+rVV10": 19.5, "r²SCAN": 19.8}, {"member": "Gd", "note": "In r²SCAN+rVV10 the tetragonal cell has distorted with the cell's own period, and only 0% of the Hf and Zr that could have eight bonds keep them. That can halve its permittivity.", "r²SCAN+rVV10": 19.3}, {"member": "Er", "note": "In r²SCAN+rVV10 the tetragonal cell has distorted with the cell's own period, and only 0% of the Hf and Zr that could have eight bonds keep them. That can halve its permittivity.", "r²SCAN+rVV10": 19.3}, {"member": "Lu", "note": "In r²SCAN+rVV10 the tetragonal cell has distorted with the cell's own period, and only 0% of the Hf and Zr that could have eight bonds keep them. That can halve its permittivity.", "r²SCAN+rVV10": 19.1}]}]}